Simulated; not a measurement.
{"formula": "LaPuCl6", "space_group": "P-6", "property": "effective masses", "method": {"name": "r²SCAN+rVV10 without spin–orbit coupling or phonons, as the bare bands' conductivity masses, averaged over each edge's carriers at 300 K", "program": "The DFT code and BoltzTraP2 26.3.1"}, "notes": ["A carrier's mass is the harmonic mean over directions.", "The distance to the next band is the least at one k-point, among the states within 0.1 eV of the edge.", "The masses are averaged over magnetic domains.", "A density-of-states mass is that of one band with both spins which would hold as many carriers.", "The moments are held in their order, which a real crystal may have lost at 300 K. Another order, even of nearly the same energy, can halve or double a heavy mass.", "Values are capped at 50 mₑ. A heavier mass is only rough, and the interpolation's noise can make it far too light.", "In reality an actinide's 5f bands are much changed by spin–orbit coupling and by correlation, which are left out, so the figures for any edge that is made of them are only a rough guide.", "The remaining notes are on the crystal's structure and ground state.", "A partly filled 5f shell has several states in r²SCAN, and a calculation can end in one that is up to 0.1 eV per atom above the lowest, with another gap and another ranking of the magnetic orders.", "r²SCAN puts the filled 5f levels of plutonium too high and the empty ones too low, so the real gap may be much wider than r²SCAN's, as it was by 1.5 to 2 eV in our tests of three dioxides.", "With spin–orbit coupling a gap in r²SCAN+rVV10 is usually too narrow, so it needn't be nearer the real one than the gap without.", "r²SCAN+rVV10 can choose the wrong magnetic order, or give one to a crystal that really has none."], "caution": "Some of these results are doubtful; see the notes after them.", "values": {"electron_mass_mₑ": 14, "electron_masses_by_direction_mₑ": {"in the ab plane": "over 50", "along c": 5.5}, "electron_density_of_states_mass_mₑ": 8.9, "effective_density_of_conduction_states_at_300_K_per_cm3": 6.6e+20, "conduction_bottom_at": "L", "distance_to_the_next_conduction_band_of_its_spin_eV": 0.09, "distance_to_the_conduction_bottom_of_the_other_spin_eV": 1.63, "hole_mass_mₑ": 41, "hole_masses_by_direction_mₑ": {"in the ab plane": "over 50", "along c": 15}, "hole_density_of_states_mass_mₑ": 14, "effective_density_of_valence_states_at_300_K_per_cm3": 1.3e+21, "valence_top_at": "M", "distance_to_the_next_valence_band_of_its_spin_eV": 0.11, "distance_to_the_valence_top_of_the_other_spin_eV": 1.82}, "structure": {"cell": {"a": 7.397, "c": 4.321}, "sites": [["La", "1a", 0, 0, 0], ["Pu", "1d", "1/3", "2/3", 0.5], ["Cl", "3j", 0.0557, 0.4231, 0], ["Cl", "3k", 0.2834, 0.2525, 0.5]], "relaxed_in": "r²SCAN+rVV10", "starting_structure": "a calculated one from the Open Quantum Materials Database"}, "ground_state": {"method": "r²SCAN+rVV10", "program": "dft", "energy_above_hull_meV_per_atom": 3, "magnetic_order": "ferromagnetic", "kind_of_order_is_decided_in_this_method": false}, "notes_on_the_results": {"notes": ["Electrons, whose edge lies at L: 78 mₑ in the ab plane and 5.47 along c, with a harmonic mean of 14.4. Their density-of-states mass, that of one band with both spins which would hold as many carriers as all their valleys do, is 8.88 mₑ. At the edge's own wavevector, the next band of its spin lies 0.26 eV higher. Among the states within 0.1 eV of the edge, that vertical distance falls to about 0.09 eV. The other spin's edge lies about 1.63 eV higher.", "Holes, whose edge lies at M: 250 mₑ in the ab plane and 15.2 along c, with a harmonic mean of 40.7. Their density-of-states mass, that of one band with both spins which would hold as many carriers as all their valleys do, is 13.9 mₑ. At the edge's own wavevector, the next band of its spin lies 0.21 eV lower. Among the states within 0.1 eV of the edge, that vertical distance falls to about 0.11 eV. The other spin's edge lies about 1.82 eV lower.", "The gap of these bands, 0.79 eV, is well under HSE06's, 3.29, so their edges may be other states than the real ones, or have other shapes.", "The remaining notes are on the crystal's structure and ground state.", "The ground state's moments on plutonium are the spins alone, without the orbital moments that spin–orbit coupling brings. The real moments on plutonium, and their order, may be quite different, or they may vanish.", "The magnetic order is undecided, since the lowest states are too close to rank with confidence.", "A distortion to a lower symmetry strains the crystal by up to 0.4% and shifts atoms by up to 0.03 Å, which is averaged out in the structure that is given."], "on_the_method": {"known_error": "We have no test on magnets or on bands as narrow as its electrons' and holes', whose masses depend strongly on the functional, and whose real carriers often hop as small polarons."}}, "run_times": {"this_property": ["r²SCAN+rVV10 single point with band energies, 4 runs (8 atoms, 180 k-points, spin-polarised): from 29 s (bands at 78 k-points) to 2.2 min (bands at 320 k-points) on 16 vCPUs, summing to 5.4 min.", "BoltzTraP2, band interpolation and Boltzmann transport (8 atoms, 4 bands, 132 irreducible k-points): 4 s on 4 vCPUs (AMD EPYC).", "Together these used 87 vCPU-minutes."]}}